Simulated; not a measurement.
{"formula": "CH6BeBr3P", "space_group": "Pc", "property": "Bader charges", "method": {"name": "r²SCAN+rVV10, with Bader's analysis of the density", "program": "our DFT code", "known_error": "In our tests on over 100 crystals, our DFT code's and VASP's mean charges of an element differed by 0.01 e in the median, and by about 0.3 e at most, in perchlorates, where our DFT code's match a calculation with all the electrons."}, "notes": ["Sites are numbered by element in the order of the structure's list, and are given only where an element's atoms differ by 0.05 e or more.", "A Bader charge is not an oxidation state: in a salt it's usually smaller, and in an alloy it also counts how the atoms share the space.", "Our own script averages the atoms' charges, and gives any maximum of the density on a bond between two like atoms of a non-metal or metalloid to those atoms.", "The remaining notes are on the crystal's structure and ground state.", "The gap in r²SCAN+rVV10 is typically 20 to 30% too narrow, by our tests."], "caution": "The crystal's structure or ground state is in some doubt; see the notes after the results.", "values": {"mean_charges_e": {"Be": 1.69, "C": -0.77, "P": 2.67, "H": -0.19, "Br": -0.82}, "charges_of_unlike_sites_e": {"P1": 2.71, "P2": 2.64, "H1": 0.12, "H2": -0.49, "H3": -0.5, "H4": 0.09, "H5": 0.1, "H6": -0.48, "H7": -0.49, "H8": 0.1, "H9": 0.1, "H10": -0.48, "H11": -0.46, "H12": 0.11}, "mean_basin_volumes_Å3": {"Be": 2.2, "C": 13.0, "P": 8.2, "H": 7.5, "Br": 38.7}}, "structure": {"cell": {"a": 7.933, "b": 5.797, "c": 17.524, "beta": 110.64}, "sites": [["Be", "2a", 0, 0.2302, 0], ["Be", "2a", 0.2414, 0.2588, 0.6447], ["C", "2a", 0.4686, 0.0685, 0.3614], ["C", "2a", 0.748, 0.4429, 0.1611], ["P", "2a", 0.4898, 0.0557, 0.4659], ["P", "2a", 0.7446, 0.4717, 0.2622], ["H", "2a", 0.3358, -0.0058, 0.8237], ["H", "2a", 0.388, 0.2311, 0.4834], ["H", "2a", 0.4309, 0.1538, 0.9867], ["H", "2a", 0.4831, 0.2479, 0.3464], ["H", "2a", 0.5721, 0.0387, 0.8518], ["H", "2a", 0.5692, 0.496, 0.2628], ["H", "2a", 0.6692, 0.0874, 0.5168], ["H", "2a", 0.768, 0.3879, 0.6388], ["H", "2a", 0.6203, 0.3703, 0.1219], ["H", "2a", 0.8191, 0.2753, 0.3089], ["H", "2a", 0.8478, 0.3394, 0.8034], ["H", "2a", 0.8592, 0.3305, 0.1628], ["Br", "2a", 0.0087, 0.0112, 0.6021], ["Br", "2a", 0.0346, 0.0371, 0.9021], ["Br", "2a", 0.2297, 0.4798, 0.0459], ["Br", "2a", 0.2231, 0.4314, 0.7486], ["Br", "2a", 0.4886, 0.0685, 0.6641], ["Br", "2a", 0.7495, 0.42, 0.9617]], "relaxed_in": "r²SCAN+rVV10", "starting_structure": "a calculated one from the Alexandria database"}, "ground_state": {"method": "r²SCAN+rVV10", "program": "our DFT code", "energy_above_hull_meV_per_atom": 0, "magnetic_order": "none"}, "notes_on_the_results": {"notes": ["The basins leave out 2% of the cell, where the density is under 0.001 electrons per bohr³.", "The remaining notes are on the crystal's structure and ground state.", "The crystal's relaxation moved far from the starting structure."]}, "run_times": {"this_property": ["Our DFT code, r²SCAN+rVV10 single point with Bader charges (48 atoms, 60 k-points): 35 s on 16 vCPUs (AMD EPYC)."]}}